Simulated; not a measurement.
{"series": "Reduction of M(V) with 1 × fluoride, at a net charge of 0, to M(IV), with a proton for each electron", "what_changes": "the element M", "about": "These values are gathered from the members' own records, and the series may have further members that aren't given here. A pair of members is compared in the methods that have both. The methods disagree on it if two put it in opposite orders, each by more than any stated margin, and it's otherwise too close to tell if one is within that margin. Signs are counted likewise. A percentage is null where the mean size is within the margin. Agreement between methods doesn't show that they're right.", "quantities": [{"quantity": "standard potential against the hydrogen electrode, in V, with 12 outer waters", "methods_and_checks": ["Single points in def2-TZVPD and SMD water, with any CCSD(T) in a local approximation (DLPNO) and near its basis limit, on B3LYP-D4's structures and vibrations of the lowest forms that a learned potential proposed, at 25 °C. Any CCSD(T) has ωB97M-V's outer waters. All methods share their arrangements, which scatter by about 6 kJ/mol a solute, so small differences between members may be chance. Against 76 potentials that were measured, or follow from measured constants, ωB97M-V's values with 12 outer waters were 0.20 V off on average (34% of their mean size), with a mean error of +0.12. The other methods' average misses were: PBE0-D3(BJ) 0.19, r²SCAN-D4 0.31, CCSD(T) 0.08 (on 12). Between like-charged cases that differ only in the ion or the ligand, the 104 changes were off by 35% of their measured mean size, and 96% of the 83 of 0.2 V or more had the right sign. Within one oxidation state, the 46 changes were off by 14% of their measured mean size, and 100% of the 35 of 0.2 V or more had the right sign. The check of ωB97M-V, whose marks were 0.3 V, 50% and 85%, was passed."], "members": [{"member": "V", "note": "[VOF(OH)₂] + 2 H₂O + H⁺ + e⁻ ⇌ [VOF(OH)(H₂O)₃]. Its record lists a doubt.", "ωB97M-V": 1.13, "PBE0-D3(BJ)": 0.69, "r²SCAN-D4": 0.26}, {"member": "Mo", "note": "[MoOF(OH)₂(H₂O)₂] + H⁺ + e⁻ ⇌ [MoF(OH)₃(H₂O)₂].", "ωB97M-V": -0.28, "PBE0-D3(BJ)": -0.36, "r²SCAN-D4": -0.64}, {"member": "W", "note": "[WOF(OH)₂(H₂O)₂] + H⁺ + e⁻ ⇌ [WF(OH)₃(H₂O)₂].", "ωB97M-V": -0.93, "PBE0-D3(BJ)": -0.96, "r²SCAN-D4": -1.2}], "agreement": {"margin": 0.05, "all methods": {"on_each_member's_sign": {"agree": 3, "disagree": 0}, "on_each_pair's_order": {"agree": 3, "disagree": 0}}, "PBE0-D3(BJ) against ωB97M-V": {"on_each_member's_sign": {"agree": 3, "disagree": 0}, "on_each_pair's_order": {"agree": 3, "disagree": 0}, "mean_difference": -0.183, "mean_absolute_difference_as_percent_of_the_mean_size": 23.5, "mean_absolute_difference_in_changes_between_members_as_percent_of_their_mean_size": 19.9}, "r²SCAN-D4 against ωB97M-V": {"on_each_member's_sign": {"agree": 3, "disagree": 0}, "on_each_pair's_order": {"agree": 3, "disagree": 0}, "mean_difference": -0.5, "mean_absolute_difference_as_percent_of_the_mean_size": 64.1, "mean_absolute_difference_in_changes_between_members_as_percent_of_their_mean_size": 29.1}}}, {"quantity": "standard potential against the hydrogen electrode, in V, with no outer waters", "methods_and_checks": ["Single points in def2-TZVPD and SMD water, with any CCSD(T) in a local approximation (DLPNO) and near its basis limit, on B3LYP-D4's structures and vibrations of the lowest forms that a learned potential proposed, at 25 °C. Each species' form was chosen by ωB97M-V, allowing for outer waters, and so needn't be its lowest without them, or in another method. Against 76 potentials that were measured, or follow from measured constants, ωB97M-V's values with no outer waters were 0.47 V off on average (83% of their mean size), with a mean error of +0.43. The other methods' average misses were: PBE0-D3(BJ) 0.36, r²SCAN-D4 0.27, LC-ωPBE-D3(BJ) 0.44, CCSD(T) 0.29 (on 12). Between like-charged cases that differ only in the ion or the ligand, the 104 changes were off by 29% of their measured mean size, and 99% of the 83 of 0.2 V or more had the right sign. Within one oxidation state, the 46 changes were off by 18% of their measured mean size, and 100% of the 35 of 0.2 V or more had the right sign. The check of ωB97M-V, whose marks were 0.3 V, 50% and 85%, was missed."], "members": [{"member": "V", "note": "[VOF(OH)₂] + 2 H₂O + H⁺ + e⁻ ⇌ [VOF(OH)(H₂O)₃]. Its record lists a doubt.", "ωB97M-V": 0.66, "PBE0-D3(BJ)": 0.4, "r²SCAN-D4": -0.05, "LC-ωPBE-D3(BJ)": 0.57}, {"member": "Mo", "note": "[MoOF(OH)₂(H₂O)₂] + H⁺ + e⁻ ⇌ [MoF(OH)₃(H₂O)₂].", "ωB97M-V": -0.25, "PBE0-D3(BJ)": -0.34, "r²SCAN-D4": -0.61, "LC-ωPBE-D3(BJ)": -0.2}, {"member": "W", "note": "[WOF(OH)₂(H₂O)₂] + H⁺ + e⁻ ⇌ [WF(OH)₃(H₂O)₂].", "ωB97M-V": -0.87, "PBE0-D3(BJ)": -0.93, "r²SCAN-D4": -1.15, "LC-ωPBE-D3(BJ)": -0.81}], "agreement": {"margin": 0.05, "all methods": {"on_each_member's_sign": {"agree": 2, "disagree": 0, "too_close_to_tell": 1}, "on_each_pair's_order": {"agree": 3, "disagree": 0}}, "PBE0-D3(BJ) against ωB97M-V": {"on_each_member's_sign": {"agree": 3, "disagree": 0}, "on_each_pair's_order": {"agree": 3, "disagree": 0}, "mean_difference": -0.137, "mean_absolute_difference_as_percent_of_the_mean_size": 23.0, "mean_absolute_difference_in_changes_between_members_as_percent_of_their_mean_size": 13.1}, "r²SCAN-D4 against ωB97M-V": {"on_each_member's_sign": {"agree": 2, "disagree": 0, "too_close_to_tell": 1}, "on_each_pair's_order": {"agree": 3, "disagree": 0}, "mean_difference": -0.45, "mean_absolute_difference_as_percent_of_the_mean_size": 75.8, "mean_absolute_difference_in_changes_between_members_as_percent_of_their_mean_size": 28.1}, "LC-ωPBE-D3(BJ) against ωB97M-V": {"on_each_member's_sign": {"agree": 3, "disagree": 0}, "on_each_pair's_order": {"agree": 3, "disagree": 0}, "mean_difference": 0.00667, "mean_absolute_difference_as_percent_of_the_mean_size": 11.2, "mean_absolute_difference_in_changes_between_members_as_percent_of_their_mean_size": 9.8}}}]}